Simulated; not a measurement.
{"material": "amorphous C₇₈H₂₂ at 2.661 g/cm³", "family": "covalent amorphous films", "design": {"base": "C", "second": "H", "second_percent": 22, "third": null, "third_percent": 0, "fourth": null, "fourth_percent": 0, "packing": 89}, "nominal_atomic_percent": {"C": 78.0, "H": 22.0}, "method": "One cell of this glass, which learned potentials quenched from the melt and DFT then relaxed. One cell's values scatter about the glass's. Springs hindered gas molecules from forming while it was hot, and where there is Si they also hinder any O from bonding to C or H. The density is an input. So fast a quench leaves far more dangling bonds than a real film has, and the composition may really crystallise or unmix. VASP then calculated the cells in r²SCAN+rVV10 at one k-point, without spin. A learned potential proposes how the ions follow a strain or a field, and directions in which it slides are pinned. That can leave one cell's modulus a fifth too high. The moduli are Voigt's averages, an upper bound. Neighbours are counted within 0.4 Å of the sum of their covalent radii but not across four-membered rings, and their means are over the atoms other than hydrogen. The mean bond length averages each kind of bond's median, and leaves out bonds to hydrogen. The formation energy is from the elements' crystals and molecules, with no correction. The electrons' responses are plain r²SCAN's. The spectrum is of independent electrons on a finer mesh, with the empty bands raised by HSE06's shift. The index is at 633 nm, from ε∞ in a finite field, with that spectrum's dispersion.", "check_against_measurements": {"summary": "Against measurements on deposited films, at their measured densities, this method's mean error, and its root-mean-square error in a change, were: Young's modulus 15% high and 31% (9 cases, and 4 with no value); index 31% high and 76% (10 cases, and 7 with no value); dielectric constant κ 4% low and 23% (13 cases, and 1 with no value). Over amorphous materials of all sorts, they were 1% high and 2% for 50 bond lengths, and 1% high and 13% for 53 coordination numbers. The index did no better than predicting no change. No formation energy or thermal conductivity was compared.", "properties": {"Young's modulus": {"bar": "missed, with an error in a change of 31%, against a bar of 22% and 143% for predicting no change", "least_change_taken_as_resolved": "37%"}, "dielectric constant κ": {"bar": "missed, with an error in a change of 23%, against a bar of 15% and 40% for predicting no change", "least_change_taken_as_resolved": "27%"}, "mean bond length": {"bar": "missed, with an error in a change of 2.7% among films, against a bar of 2% and 22% for predicting no change", "least_change_taken_as_resolved": "4%"}, "mean coordination number": {"bar": "missed, with an error in a change of 13% (15% among films), against a bar of 10% and 69% for predicting no change", "least_change_taken_as_resolved": "17%"}}, "failed": {"refractive index": "an error in a change of 76%, against a bar of 3.5% and 18% for predicting no change"}}, "atoms_in_the_cell": {"C": 92, "H": 26}, "density_g_per_cm3": 2.661, "youngs_modulus_gpa": 449.909, "mean_coordination": 3.543, "mean_bond_length_angstrom": 1.507, "formation_energy_ev_per_atom": 0.424, "pressure_gpa": 12.328, "bulk_modulus_gpa": 255.347, "shear_modulus_gpa": 186.476, "hse06_gap_between_levels_at_gamma_ev": 0.894, "failures": ["It gave no response to a field. Its ε∞ was very uneven or far too large, as a level in the gap can make it, and is left out."], "structure_from_the_learned_potential": {"cubic_cell_side_angstrom": 8.904, "positions_angstrom": {"C": [[2.022, 2.85, 7.74], [3.746, 5.56, 0.178], [2.282, 2.153, 4.127], [6.81, 1.652, 7.192], [3.569, 1.575, 4.514], [1.52, 4.675, 6.236], [0.664, 7.66, 0.963], [8.052, 5.19, 8.136], [8.005, 3.333, 5.859], [8.386, 2.192, 3.645], [4.277, 0.763, 3.325], [3.243, 3.325, 0.869], [6.706, 3.215, 5.165], [1.132, 8.878, 4.831], [4.764, 7.254, 7.642], [7.875, 2.725, 7.246], [4.041, 4.526, 1.427], [5.836, 8.644, 6.025], [5.649, 1.026, 3.751], [0.417, 4.284, 4.117], [1.199, 7.004, 7.465], [6.15, 6.708, 2.04], [4.941, 6.353, 6.455], [0.05, 7.424, 6.606], [5.396, 2.379, 1.82], [6.037, 2.158, 3.117], [8.61, 4.549, 2.816], [3.554, 4.628, 4.023], [1.312, 6.554, 4.597], [6.351, 5.38, 4.01], [1.66, 5.539, 7.427], [6.593, 2.09, 0.825], [8.848, 0.103, 0.627], [0.827, 6.778, 8.885], [5.841, 0.866, 5.108], [6.968, 6.562, 4.807], [7.042, 2.978, 3.662], [0.127, 2.961, 4.771], [8.854, 3.545, 1.582], [0.337, 7.613, 5.144], [1.897, 2.299, 2.85], [7.353, 3.845, 8.195], [6.112, 1.535, 8.439], [7.911, 8.012, 7.265], [4.536, 3.845, 4.771], [6.567, 4.4, 1.618], [7.424, 3.406, 0.796], [2.188, 8.126, 7.296], [6.987, 7.964, 2.051], [5.816, 5.113, 6.546], [4.453, 2.586, 5.224], [0.424, 2.258, 2.373], [8.189, 7.64, 2.898], [5.111, 0.599, 8.451], [5.275, 6.159, 3.177], [1.014, 5.155, 4.965], [1.257, 0.989, 5.874], [3.477, 7.644, 2.22], [5.863, 4.188, 7.749], [7.14, 4.382, 3.082], [4.225, 6.909, 8.883], [6.648, 5.795, 1.16], [2.811, 2.116, 1.651], [1.877, 1.4, 0.705], [1.784, 3.33, 6.426], [5.826, 4.454, 5.156], [7.388, 7.529, 8.547], [1.533, 6.758, 3.145], [1.703, 0.601, 7.098], [0.549, 5.329, 8.684], [2.753, 5.064, 8.327], [2.784, 6.396, 2.426], [1.982, 1.538, 8.126], [5.659, 7.268, 5.348], [5.875, 2.122, 5.78], [3.914, 5.374, 2.767], [0.655, 1.198, 1.297], [4.082, 8.209, 3.362], [4.849, 7.304, 4.07], [7.254, 0.244, 6.595], [3.988, 7.947, 0.953], [4.42, 0.335, 0.756], [5.082, 8.563, 7.354], [1.38, 2.372, 5.339], [2.219, 3.787, 8.855], [7.948, 7.606, 4.311], [4.188, 1.359, 1.865], [1.011, 4.295, 0.756], [5.268, 3.828, 1.639], [7.502, 8.367, 0.733], [7.248, 6.18, 8.871], [0.53, 7.351, 2.368]], "H": [[6.467, 8.784, 2.567], [5.231, 3.318, 7.628], [3.373, 0.801, 5.256], [0.786, 0.369, 3.891], [5.434, 4.759, 8.547], [7.918, 0.555, 5.798], [2.762, 8.155, 8.198], [8.188, 4.378, 6.015], [1.533, 4.808, 1.552], [0.104, 0.258, 8.465], [7.166, 1.324, 1.319], [6.762, 5.587, 6.646], [8.804, 2.316, 7.629], [8.174, 5.531, 7.119], [3.939, 6.085, 6.114], [2.264, 6.786, 5.081], [8.143, 1.17, 3.888], [3.99, 2.907, 0.182], [3.282, 5.427, 4.704], [2.872, 7.913, 6.476], [7.548, 6.106, 5.584], [8.773, 5.538, 2.454], [2.145, 8.552, 4.576], [7.448, 8.559, 4.469], [2.43, 6.131, 1.443], [2.65, 4.095, 3.84]]}}, "structure_relaxed_by_dft": {"cubic_cell_side_angstrom": 8.904, "positions_angstrom": {"C": [[2.061, 2.835, 7.723], [3.758, 5.521, 0.227], [2.271, 2.161, 4.115], [6.989, 1.503, 7.338], [3.54, 1.594, 4.553], [1.56, 4.671, 6.217], [0.606, 7.714, 0.88], [8.084, 5.177, 8.151], [8.011, 3.294, 5.899], [8.361, 2.192, 3.638], [4.251, 0.764, 3.366], [3.262, 3.298, 0.867], [6.697, 3.212, 5.211], [1.094, 8.894, 4.783], [4.74, 7.239, 7.686], [7.93, 2.689, 7.299], [4.038, 4.504, 1.444], [5.83, 8.64, 6.064], [5.61, 1.042, 3.806], [0.408, 4.29, 4.116], [1.216, 6.991, 7.406], [6.119, 6.735, 1.999], [4.919, 6.344, 6.485], [0.06, 7.364, 6.521], [5.439, 2.335, 1.826], [5.969, 2.193, 3.176], [8.604, 4.559, 2.825], [3.551, 4.62, 4.044], [1.303, 6.574, 4.521], [6.322, 5.387, 4.007], [1.693, 5.525, 7.43], [6.722, 2.041, 0.988], [8.835, 0.113, 0.525], [0.849, 6.815, 8.841], [5.798, 0.873, 5.172], [6.931, 6.573, 4.776], [7.02, 2.994, 3.696], [0.113, 2.948, 4.775], [8.865, 3.555, 1.589], [0.32, 7.612, 5.063], [1.896, 2.279, 2.832], [7.374, 3.823, 8.225], [6.516, 1.104, 8.732], [7.923, 7.944, 7.176], [4.541, 3.835, 4.78], [6.577, 4.4, 1.63], [7.445, 3.402, 0.823], [2.202, 8.12, 7.201], [6.891, 8.082, 1.933], [5.81, 5.105, 6.568], [4.415, 2.59, 5.303], [0.424, 2.262, 2.355], [8.115, 7.718, 2.787], [5.174, 0.524, 8.539], [5.232, 6.158, 3.163], [1.037, 5.163, 4.922], [1.229, 0.986, 5.849], [3.339, 7.665, 2.252], [5.887, 4.163, 7.782], [7.134, 4.393, 3.091], [4.193, 6.905, 0.034], [6.644, 5.815, 1.165], [2.827, 2.093, 1.638], [1.879, 1.391, 0.681], [1.819, 3.336, 6.393], [5.818, 4.457, 5.174], [7.385, 7.505, 8.444], [1.493, 6.81, 3.066], [1.704, 0.591, 7.048], [0.602, 5.344, 8.673], [2.785, 5.048, 8.338], [2.754, 6.364, 2.399], [2.005, 1.53, 8.095], [5.627, 7.269, 5.357], [5.819, 2.13, 5.836], [3.875, 5.354, 2.772], [0.654, 1.2, 1.248], [4.012, 8.21, 3.396], [4.796, 7.303, 4.068], [7.317, 0.237, 6.568], [3.846, 7.959, 0.949], [4.385, 0.32, 0.77], [5.107, 8.549, 7.423], [1.361, 2.373, 5.313], [2.237, 3.769, 8.85], [7.896, 7.616, 4.234], [4.205, 1.344, 1.882], [1.045, 4.29, 0.759], [5.276, 3.801, 1.679], [7.314, 8.625, 0.506], [7.302, 6.206, 8.867], [0.452, 7.407, 2.286]], "H": [[6.347, 8.846, 2.497], [5.27, 3.273, 7.676], [3.324, 0.804, 5.277], [0.729, 0.412, 3.864], [5.453, 4.724, 8.586], [7.938, 0.553, 5.745], [2.803, 8.147, 8.083], [8.221, 4.332, 6.074], [1.574, 4.78, 1.569], [0.133, 0.318, 8.378], [7.332, 1.485, 1.683], [6.757, 5.586, 6.651], [0.005, 2.411, 7.686], [8.205, 5.522, 7.127], [3.916, 6.064, 6.153], [2.271, 6.825, 4.975], [8.09, 1.173, 3.868], [4.008, 2.877, 0.18], [3.312, 5.435, 4.73], [2.835, 7.903, 6.337], [7.528, 6.135, 5.553], [8.786, 5.552, 2.467], [2.112, 8.601, 4.504], [7.395, 8.567, 4.422], [2.434, 6.107, 1.406], [2.645, 4.084, 3.893]]}}, "run_times": ["melt and quenches on learned NEPs in LAMMPS, and an anneal on PET-MAD-S 1.6, 6 runs (118 to 119 atoms): 7,493 to 7,806 s each on 4 vCPUs (AMD EPYC).", "r²SCAN+rVV10 relaxation in VASP, 5 runs (118 to 119 atoms): 217 to 1,357 s each on 16 vCPUs (AMD EPYC, Intel Xeon).", "r²SCAN response to a field in VASP, 2 runs (118 atoms): 1,242 to 1,272 s each on 16 vCPUs (AMD EPYC).", "r²SCAN+rVV10 force constants in VASP, 2 runs (118 atoms): 485 to 527 s each on 16 vCPUs (AMD EPYC).", "r²SCAN+rVV10 elastic constants in VASP, 5 runs (118 to 119 atoms): 391 to 912 s each on 16 vCPUs (AMD EPYC, Intel Xeon).", "HSE06 levels in VASP, 3 runs (118 atoms): 51 to 102 s each on 16 vCPUs (AMD EPYC, Intel Xeon).", "r²SCAN optical spectrum in VASP, 3 runs (118 atoms): 319 to 468 s each on 16 vCPUs (AMD EPYC).", "r²SCAN response to a field in VASP, with no result: 87 s on 16 vCPUs (AMD EPYC)."]}